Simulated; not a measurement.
{"formula": "Y3Rh4Zn", "space_group": "R-3m", "property": "orbital make-up of the electronic states", "method": {"name": "r²SCAN, with Löwdin's projections of the states", "program": "our DFT code", "known_error": "In our tests on 61 crystals, our DFT code and VASP agreed within 0.05 eV on a centre and 1 point on a share nine times in ten, but another choice of orbitals often changes a share by 10 to 60% of itself, and typically moves a centre by 0.1 eV, or by 0.3 for an early metal's d and 0.7 for a metal's p."}, "notes": ["Our DFT code projects the states on free atoms' orbitals, made orthogonal by Löwdin's method, and our own script averages over energy, so counts and shares are approximate.", "A shell's centre is the mean energy of the middle 80% of its filled states, over all its element's atoms, and its marks are the means around their 10% and 90% points. Its count includes its share of the bonds, so a formally empty shell has one too.", "In our tests against measurement (in arXiv:1505.05245 and arXiv:2007.11150), r²SCAN put the d states of Zn and Cd 1.6 to 3.2 eV too high.", "Energies are from the Fermi level, and states are counted down to −12 eV, or −17 for Y 4d and Zn 3d. A shell may have gaps between its marks, so its centre is a mean and needn't be a level. Weight in a distant band can pull a mark far out, and the centre too.", "Densities of states are of both spins, and are converged to about 5%, except beside narrow peaks and in dips. Those at the Fermi level are averaged over about 0.1 eV, so beside a steep edge they take in its tail.", "The rest of the states lies in shells that aren't named, such as most elements' outer s, or in no orbital, as between the atoms. Most metals' empty p shells aren't projected on, so their neighbours' counts and shares take in part of that weight.", "The d shell of Y is wide enough to take in part of the neighbours' states, so its weight in the filled states and at the Fermi level can be too high."], "values": {"filled_shells": {"Y 4d": {"electrons_per_atom": 2.1, "centre_eV": -2.67, "lower_mark_eV": -4.1, "upper_mark_eV": -0.8}, "Rh 4d": {"electrons_per_atom": 8.5, "centre_eV": -2.37, "lower_mark_eV": -3.6, "upper_mark_eV": -1.3}, "Zn 3d": {"electrons_per_atom": 10.0, "centre_eV": -7.02, "lower_mark_eV": -7.1, "upper_mark_eV": -7.0}}, "states_at_the_fermi_level_per_eV_per_atom": 0.32, "mean_states_per_eV_per_atom_in_ranges_from_the_fermi_level": {"−1.5 to 0 eV": 0.58, "−0.3 to 0 eV": 0.29, "0 to 0.3 eV": 0.29, "0 to 1.5 eV": 0.51}, "shares_at_the_fermi_level_percent": {"Y 4d": 38, "Rh 4d": 31, "the rest": 31}, "states_at_the_fermi_level_per_eV_per_atom_of_its_element": {"Y 4d": 0.32, "Rh 4d": 0.2, "Zn 3d": 0.007}}, "structure": {"cell": {"a": 4.686, "c": 22.944}, "sites": [["Y", "3a", 0, 0, 0], ["Y", "6c", 0, 0, 0.2422], ["Rh", "6c", 0, 0, 0.1245], ["Rh", "6c", 0, 0, 0.3784], ["Zn", "3b", 0, 0, 0.5]], "relaxed_in": "r²SCAN", "starting_structure": "a guess, made by putting other elements into a known structure and scaling its cell"}, "ground_state": {"method": "r²SCAN", "program": "our DFT code", "energy_above_hull_meV_per_atom": 38, "magnetic_order": "none"}, "notes_on_the_results": {"notes": ["Within 1.5 eV of the Fermi level the density of states, per eV and atom and averaged over about 0.1 eV, is highest (1.94) at the lower end of that range. Within 1.5 eV of the Fermi level it is lowest (0.25) at −0.30 eV."]}, "run_times": {"this_property": ["Our DFT code, r²SCAN single point with density of states (8 atoms, 9×9×9 k-mesh, 17×17×17 k-mesh for the density of states): 33 s on 16 vCPUs (AMD EPYC)."]}}